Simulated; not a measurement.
{"formula": "Bi3Mn4O12(NO3)", "space_group": "P312", "property": "Bader charges", "method": {"name": "r²SCAN+U+rVV10 (U = 1.7 eV on Mn), with Bader's analysis of the density", "program": "our DFT code", "known_error": "In our tests on over 100 crystals, our DFT code's and VASP's mean charges of an element differed by 0.01 e in the median, and by about 0.3 e at most, in perchlorates, where our DFT code's match a calculation with all the electrons."}, "notes": ["Sites are numbered by element in the order of the structure's list, and are given only where an element's atoms differ by 0.05 e or more.", "A Bader charge is not an oxidation state: in a salt it's usually smaller, and in an alloy it also counts how the atoms share the space.", "Our own script averages the atoms' charges, and gives any maximum of the density on a bond between two like atoms of a non-metal or metalloid to those atoms.", "The values leave out spin–orbit coupling.", "The remaining notes are on the crystal's structure and ground state.", "In our tests on oxides, the gap in r²SCAN with a U missed measured ones by 0.5 eV on average, and was about as often too wide as too narrow.", "With spin–orbit coupling a gap in r²SCAN+U+rVV10 is usually too narrow, so it needn't be nearer the real one than the gap without.", "r²SCAN+U+rVV10 can choose the wrong magnetic order, or give one to a crystal that really has none."], "caution": "The crystal's structure or ground state is in some doubt; see the notes after the results.", "structure": {"cell": {"a": 4.961, "c": 13.038}, "sites": [["Bi", "1a", 0, 0, 0], ["Bi", "2g", 0, 0, 0.3565], ["Mn", "2h", "1/3", "2/3", 0.1862], ["Mn", "2i", "2/3", "1/3", 0.1866], ["N", "1d", "1/3", "2/3", 0.5], ["O", "3k", 0.4792, 0.5208, 0.5], ["O", "6l", 0.0008, 0.3634, 0.7297], ["O", "6l", 0.3763, 0.0003, 0.1093]], "relaxed_in": "r²SCAN+U+rVV10 (U = 1.7 eV on Mn)", "starting_structure": "a calculated one from the Materials Project"}, "values": {"mean_charges_e": {"Bi": 2.04, "Mn": 2.02, "N": 0.85, "O": -1.0}, "charges_of_unlike_sites_e": {"Bi1": 2.15, "Bi2": 1.99, "O1": -0.57, "O2": -1.15, "O3": -1.07}, "mean_basin_volumes_Å3": {"Bi": 18.8, "Mn": 6.5, "N": 5.5, "O": 12.7}}, "ground_state": {"method": "r²SCAN+U+rVV10", "program": "our DFT code", "energy_above_hull_meV_per_atom": 0, "magnetic_order": "antiferromagnetic"}, "notes_on_the_results": {"notes": ["The remaining notes are on the crystal's structure and ground state.", "The crystal's relaxation began in space group P3 with 23 atoms in the primitive cell, and ended within 0.03 Å of the higher symmetry of space group P312.", "The ground state's band edges weren't searched for again with spin–orbit coupling, so its gap with that may be too wide."]}, "run_times": {"this_property": ["Our DFT code, r²SCAN+U+rVV10 single point with Bader charges (46 atoms, 128 k-points, spin-polarised): 11 min on 16 vCPUs (AMD EPYC)."]}}